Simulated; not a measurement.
{"formula": "Nb2Fe3Pt", "space_group": "P6_3/mmc", "property": "optical response and colour of a metal", "method": {"name": "r²SCAN", "program": "dft", "known_error": "In our tests on 21 metals, its reflectance near 633 nm missed the measured one by 4 percentage points in the median, but by 19 to 28 in copper, TiN and AuAl₂, and in an earlier test by 38 in VN."}, "notes": ["The spectrum is that of independent particles, without local fields or spin–orbit coupling. The free electrons' damping isn't calculated, but taken as 0.1 eV. The transitions between bands are smeared by 0.1 eV, and their lifetimes, which would smooth peaks and dips, are left out.", "A reflectance is a flat surface's at normal incidence, and the colour is that of its mirror reflection in daylight. They and ε are means over polarisations. The film is free-standing and has that mean ε, and the sunlight is AM1.5G. The sphere is far smaller than the wavelength, and a value for a range is a mean over photon energy.", "These are the figures of the magnetic order that is given, and can change much with that order. The plasma energy and colour can be far off if the moments are false.", "The lowest plasmon is taken as the first energy at which ε₁ rises through zero with an ε₂ under 2, or under 5 if that zero is sharp. The strongest peak of energy loss can lie far higher. Over 8 eV ε₁ often grazes zero, so the plasmon can be many eV wide, and another zero could have counted. Its energy hasn't been tested against measurement.", "The remaining notes are on the crystal's structure and ground state.", "r²SCAN puts the magnetic metals Cr, Fe and Co too low in energy beside many of their compounds, so one that has been made can seem unstable, most of all where that element is among its competing phases.", "r²SCAN can give a metal moments that are too large, or that the real one lacks, and can choose the wrong order."], "values": {"unscreened_plasma_energy_of_free_electrons_eV": 2.51, "least_unscreened_plasma_energy_over_polarisations_eV": 1.83, "polarisation_of_plasmon_and_onset": "across c", "lowest_plasmon_eV": 18.13, "interband_onset_eV": null, "reflectance_percent": {"450 nm": 56, "550 nm": 58, "633 nm": 62, "650 nm": 63}, "permittivity_at_633_nm": {"ε1": -5.5, "ε2": 27}, "interband_ε2": {"0.5 eV": 131, "0.75 eV": 82, "1 eV": 53, "1.25 eV": 41, "1.5 eV": 35, "2 eV": 25, "3 eV": 19, "5 eV": 9.5}, "plasmonic_quality_−ε1/ε2_at_633_nm": 0.2, "colour_CIELAB": {"L*": 81, "a*": 2, "b*": 2, "C*": 3}, "sunlight_absorbed_by_an_opaque_piece_percent": 36, "daylight_through_a_10_nm_film_percent": 18, "width_of_hyperbolic_range_eV": 0.0, "absorption_of_a_small_sphere_in_water_um2_per_um3": {"400 to 700 nm": 12, "700 to 1350 nm": 3.7}, "mean_interband_ε2_from_800_to_2500_nm": 63}, "structure": {"cell": {"a": 4.934, "c": 8.23}, "sites": [["Nb", "4f", "1/3", "2/3", 0.0569], ["Fe", "6h", 0.8258, 0.6516, 0.25], ["Pt", "2a", 0, 0, 0]], "relaxed_in": "r²SCAN", "starting_structure": "a calculated one from the Alexandria database"}, "ground_state": {"method": "r²SCAN", "program": "dft", "energy_above_hull_meV_per_atom": 74, "magnetic_order": "antiferromagnetic"}, "notes_on_the_results": {"notes": ["The free electrons' plasma energy is 2.51 eV (2.8 across c and 1.8 along c). The plasmon is given for light polarised across c, where the crystal conducts best. That polarisation's ε₁ first rises through zero at 0.13 eV, but with an ε₂ of 481 that is too damped to count as a plasmon. The lowest zero that is sharp, or has little loss, is the plasmon at 18.13 eV.", "For light polarised across c, the ε₂ of the transitions between bands is already over 1 at 0.3 eV, the lowest energy that is looked at, so no onset is given. A clear window, in which it stays under 1 just above the plasmon, is looked for only where the plasmon lies under 5 eV.", "At 633 nm, depending on the polarisation, it reflects 64% across c and 60% along c, a contrast of 4 points.", "The absorption of a small sphere of it in water has no strong, clear peak between 0.5 and 5 eV, but rises to 56 μm² per μm³ by 5 eV. The sphere's plasmon needs ε₁ near −3.5 and a small ε₂.", "From 0.3 eV, the lowest energy that is looked at, to 0.82 eV, ε₁ is negative for one polarisation and positive for another, and that is the widest of several such stretches. But to count as hyperbolic it has to be larger in size than ε₂ in both, and no such range is 0.05 eV wide. Within that stretch it comes nearest at 0.44 eV, where ε is −28 + 165i across c and 23 + 132i along c."]}, "run_times": {"this_property": ["r²SCAN single point with independent-particle optics (12 atoms, 600 k-points, 208 bands, k·p interpolation between the k-points, spin-polarised): 97 s on 16 vCPUs (AMD EPYC)."]}}